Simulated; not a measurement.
{"formula": "KCaBiF6", "space_group": "P-6", "property": "orbital make-up of the electronic states", "method": {"name": "r²SCAN, with Löwdin's projections of the states", "program": "our DFT code", "known_error": "In our tests on 61 crystals, our DFT code and VASP agreed within 0.05 eV on a centre and 1 point on a share nine times in ten, but another choice of orbitals often changes a share by 10 to 60% of itself, and typically moves a centre by 0.1 eV, or by 0.3 for an early metal's d and 0.7 for a metal's p."}, "notes": ["Our DFT code projects the states on free atoms' orbitals, made orthogonal by Löwdin's method, and our own script averages over energy, so counts and shares are approximate.", "A shell's centre is the mean energy of the middle 80% of its filled states, over all its element's atoms, and its marks are the means around their 10% and 90% points. Its count includes its share of the bonds, so a formally empty shell has one too.", "What a shell has below the lowest energy that is counted, as in the 2s bands of N, O and F, is left out, so its count can be short.", "Energies are from the valence-band top, and states are counted down to −12 eV, or −17 for K 3p and Bi 6s. A shell may have gaps between its marks, so its centre is a mean and needn't be a level. Weight in a distant band can pull a mark far out, and the centre too.", "The shares of the highest filled and the lowest empty state are means over any states that are degenerate with them. Those within 0.3 eV can differ, since a flatter band nearby can outweigh that state.", "The rest of the states lies in shells that aren't named, such as most elements' outer s, or in no orbital, as between the atoms. Most metals' empty p shells aren't projected on, so their neighbours' counts and shares take in part of that weight.", "The empty d shell of Ca is projected on for the shares, and not for the counts.", "The d shell of Ca is wide enough to take in part of the neighbours' states, so its weight in the filled states can be too high.", "These states are calculated without spin–orbit coupling, which would split Bi 6p.", "The remaining notes are on the crystal's structure and ground state.", "Without spin–orbit coupling, the gap in r²SCAN of a compound of Pb, Bi or Po can be far wider than the real one, as it is in PbTe and Bi₂Te₃.", "With spin–orbit coupling a gap in r²SCAN is usually too narrow, so it needn't be nearer the real one than the gap without."], "structure": {"cell": {"a": 6.346, "c": 3.562}, "sites": [["K", "1a", 0, 0, 0], ["Ca", "1d", "1/3", "2/3", 0.5], ["Bi", "1e", "2/3", "1/3", 0], ["F", "3j", 0.079, 0.4304, 0], ["F", "3k", 0.3833, 0.2843, 0.5]], "relaxed_in": "r²SCAN", "starting_structure": "a calculated one, made by putting other elements into a structure from the Materials Project or the Crystallography Open Database and relaxing it with the learned potential PET-OMat"}, "values": {"filled_shells": {"K 3p": {"electrons_per_atom": 6.0, "centre_eV": -10.15, "lower_mark_eV": -10.3, "upper_mark_eV": -10.1}, "Bi 6s": {"electrons_per_atom": 1.9, "centre_eV": -6.89, "lower_mark_eV": -8.5, "upper_mark_eV": -0.1}, "Bi 6p": {"electrons_per_atom": 1.0, "centre_eV": -3.66, "lower_mark_eV": -4.0, "upper_mark_eV": -2.9}, "F 2p": {"electrons_per_atom": 5.7, "centre_eV": -2.11, "lower_mark_eV": -3.6, "upper_mark_eV": -1.1}}, "shares_within_0.3_eV_of_the_valence_band_top_percent": {"F 2p": 76, "Bi 6s": 23, "the rest": 1}, "shares_within_0.3_eV_of_the_conduction_band_bottom_percent": {"Bi 6p": 66, "F 2p": 17, "Ca 3d": 3, "the rest": 14}, "shares_of_the_highest_filled_state_percent": {"F 2p": 74, "Bi 6s": 25, "the rest": 1}, "shares_of_the_lowest_empty_state_percent": {"Bi 6p": 64, "F 2p": 11, "Ca 3d": 2, "the rest": 23}}, "ground_state": {"method": "r²SCAN", "program": "our DFT code", "energy_above_hull_meV_per_atom": 17, "magnetic_order": "none"}, "notes_on_the_results": {"notes": ["The highest energy at which K 3p holds most of the states is −9.96 eV, and the next band begins 1.45 eV above that."]}, "run_times": {"this_property": ["Our DFT code, r²SCAN single point with density of states, 2 runs (9 atoms, 175 k-points, 1,600-point k-mesh for the density of states): 17 to 18 s each on 16 vCPUs (Intel Xeon).", "Of these, the runs added for the analysis of the shells (methods run: r²SCAN) used 4.5 vCPU-minutes.", "Of these, the runs added for the analysis of the band edges (methods run: r²SCAN) used 4.8 vCPU-minutes.", "A calculation may also rest on runs that weren't added for it."]}}